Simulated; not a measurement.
{"formula": "V2AsN", "space_group": "P6_3/mmc", "property": "magnetic ordering temperature, exchange couplings and magnons", "method": {"name": "r²SCAN linear response, with a classical Monte Carlo", "program": "The DFT code and UppASD 6.0.2"}, "notes": ["The spins are turned slightly, with all the electrons free to relax, and the energy is mapped on E = −Σ J e·e over pairs of unit vectors, so a positive J favours parallel spins.", "The model leaves out anisotropy, which can hold a collinear order against a small gain.", "The Curie–Weiss temperature is much rougher than an ordering temperature, and can have the wrong sign where couplings compete.", "A coupling's neighbours are the number of such pairs that an atom of its first site has, on average.", "The remaining notes are on the crystal's structure and ground state.", "r²SCAN can give a metal moments that are too large, or that the real one lacks, and can choose the wrong order."], "caution": "Some of these results are doubtful; see the notes after them.", "values": {"neel_temperature_K": null, "mean_field_temperature_K": null, "curie_weiss_temperature_K": -271, "model_keeps_the_order": false, "magnon_bandwidth_meV": null, "mean_spins_with_what_they_induce_μB": {"V": 1.23}, "chief_couplings": [{"pair": "V–V", "distance_Å": 2.69, "neighbours": 3, "spins": "opposed", "J_meV": -27.7}, {"pair": "V–V", "distance_Å": 3.11, "neighbours": 6, "spins": "parallel", "J_meV": -3.3}, {"pair": "V–V", "distance_Å": 3.71, "neighbours": 1, "spins": "parallel", "J_meV": 76.5}, {"pair": "V–V", "distance_Å": 4.11, "neighbours": 3, "spins": "opposed", "J_meV": -4.1}, {"pair": "V–V", "distance_Å": 4.84, "neighbours": 6, "spins": "parallel", "J_meV": -1.8}, {"pair": "V–V", "distance_Å": 6.22, "neighbours": 6, "spins": "parallel", "J_meV": -3.4}]}, "structure": {"cell": {"a": 3.108, "c": 11.43}, "sites": [["V", "4f", "1/3", "2/3", 0.5877], ["As", "2c", "1/3", "2/3", 0.25], ["N", "2a", 0, 0, 0]], "relaxed_in": "r²SCAN", "starting_structure": "a calculated one from the Open Quantum Materials Database"}, "ground_state": {"method": "r²SCAN", "program": "dft", "energy_above_hull_meV_per_atom": 145, "magnetic_order": "antiferromagnetic"}, "notes_on_the_results": {"notes": ["The state that began with all its spins parallel has moments of quite other sizes, and lies 43 meV per spin above this order in r²SCAN, which is far less than in the model. So its spins don't follow the model, and none of these values can be relied on.", "In this calculation it is a metal.", "All of one atom's couplings add up to: V +135 meV. In such a sum each counts as positive where it favours this order. The model fades them out between 12 and 24 Å, and each sum is of the faded ones, though the chief couplings are given whole. In the model, parallel spins lie 103 meV per spin above this order, with the structure held.", "Cooled in UppASD, the model ends in a spiral or canted state, 6.8 meV per spin below this order. That gain is 9.2% of the cooled state's energy. In that state the V–V pairs at 2.69 Å that are opposed in this order have a mean cosine of −0.82, and the V–V pairs at 6.22 Å that are parallel in this order have a mean cosine of −0.27.", "In a classical Monte Carlo (UppASD) the cooled state orders at 236 K, against 575 K in mean field. Since that state isn't the collinear order that was calculated, neither of its temperatures is given as a value. Couplings from small turns may not hold so far from the calculated order, so they suggest only that turning some spins would lower it.", "The response is on a k-mesh of 1,280 points, with a smearing of 0.1 eV.", "A metal's distant couplings converge slowly. In our test on 142 metals of up to 16 atoms, by the force theorem, a k-mesh 1.5 times as fine, with the couplings faded out by 36 Å, changed the mean-field temperature by a median 1%. It changed those stiffnesses and magnon speeds that we would give as values by a median 3%, and one in ten by over 14%, and it reversed the order's stability against small turns in 9 of the metals."]}, "run_times": {"this_property": ["r²SCAN single point (8 atoms, 243 k-points, spin-polarised, light settings): 8 s on 4 vCPUs (Intel Xeon).", "r²SCAN single point with exchange couplings (8 atoms, 1,280 k-points, spin-polarised): 14 min on 8 vCPUs (Intel Xeon).", "UppASD, classical Heisenberg Monte Carlo temperature scan with the model's ground state (4 spins and 4,786 couplings per cell, supercells of some thousands of spins): 12 min on 4 vCPUs (AMD EPYC).", "Together these used 2.7 vCPU-hours."]}}